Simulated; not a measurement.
{"property": "capture of carriers at a defect's level", "host": "Hf₀.₅Zr₀.₅O₂ in hafnia's polar orthorhombic form, with Hf and Zr in alternate (001) planes", "formula": "HfZrO4", "space_group": "Pc", "defect": "Sr on a site of Hf", "symbol": "Sr_Hf", "level": "(-1/-2)", "series": ["Capture at the levels of Sr_Hf in Hf₀.₅Zr₀.₅O₂ in hafnia's polar orthorhombic form, with Hf and Zr in alternate (001) planes", "Capture at the (-1/-2) level of Sr_Hf in Hf₀.₅Zr₀.₅O₂ in hafnia's polar orthorhombic form, with Hf and Zr in alternate (001) planes, alone and with a neighbouring defect", "Capture at the (-1/-2) level of defects on a site of Hf in Hf₀.₅Zr₀.₅O₂ in hafnia's polar orthorhombic form, with Hf and Zr in alternate (001) planes", "Capture at the (-1/-2) level of Sr on a cation's site, in several hosts"], "method": "Every value is calculated by DFT, and not measured, in our plane-wave PAW DFT code. Each is under its method's name: the screened hybrid HSE06; DD-r²SCAN, which is r²SCAN with a share of 1/ε∞ = 0.205 of unscreened exact exchange; the middle-range hybrid HISS; or plain r²SCAN, whose gap is too narrow. The cell has 144 sites, on r²SCAN's lattice, with one mean-value k-point and smooth cutoffs centred on 510 eV (HSE06 and HISS) and 540 eV (DD-r²SCAN and r²SCAN). Each charge's start came from a search of many sites, shapes and spins in r²SCAN and HSE06, on an earlier build. HSE06 relaxed those starts. To find two states that a downhill path joins, one charge's structure is then given the other charge and relaxed. Each method relaxed both states at those spins, and followed each along the line through the minima, with closed shells kept unpolarised. Lower electronic states were searched for at both minima's structures, and not at the other points. The points take a looser SCF tolerance than the default, which moved a test's energy by under 0.2 meV. Where the carrier leaves its orbital on the defect, the difference of the two curves is extended as a straight line. Levels have Kumagai and Oba's correction (Phys. Rev. B 89, 195205), and count from that method's own band edges. The ions beyond the cell are added, as a second vibration that a point charge displaces, to the relaxation energies, Huang–Rhys factors, light, barriers and cross-sections. Cross-sections follow Alkauskas, Yan and Van de Walle (Phys. Rev. B 90, 075202), on each method's anharmonic curves. All take HSE06's electron–phonon coupling with the bands within 26 meV of the edge, uncorrected for the cell's charge, and a point charge's Sommerfeld factor at HSE06's harmonic mean mass. That analysis is by our own code. There is no spin–orbit coupling, dispersion term, vibrational entropy or narrowing of the gap by vibrations.", "lab_check": {"result": "This kind missed most of the marks that were set before it was compared with measurements. Only its levels passed. The figures are HSE06's, mostly for Si, Ge and GaN, and no gate oxide or silicon nitride was checked.", "levels": "Passed in HSE06 and DD-r²SCAN, and missed in the other two. 55 of 57 were found, and missed by 0.13 eV on average (10% of the gap), and by up to 0.67. DD-r²SCAN's missed by 0.13, HISS's by 0.18 and r²SCAN's by 0.28. Differences within a host missed by 0.14 eV, which is 90% of their mean size, though those over 0.2 eV had the right sign in 93% of pairs. The only three in oxides (Ga₂O₃ and ZnO) were all about 0.4 eV too shallow (34 to 71% of their depth). HSE06's gaps of GaN and AlN are 8% too narrow, and the other hybrids' 5 to 16% too wide. Oxides' gaps may be further off.", "relaxation_energies": "Missed. 20 were too large by 0.17 eV on average (53% of the measured mean), as an offset and not a factor, and the other hybrids' were larger still. In GaN about 0.07 eV of that comes from how the measured ones are defined. Changes within a host were good to 28%, and those over 0.1 eV had the right sign in 96% of pairs. Ten phonon energies were 37% too low, largely as they leave out the ions beyond the cell.", "light": "Missed. All 16 energies were too low, by 0.45 eV on average (17%; DD-r²SCAN's missed by 12% and HISS's by 11%) and by up to 1.3 in ZnO, though changes over 0.2 eV within a host all had the right sign. Ten widths in GaN were within 11% on average, but their order was unreliable.", "cross_sections": "Missed badly. 30 of 44 got a value. The 16 that release under three times their relaxation energy were off by a median factor of 10, and by up to 10⁵. The other 14 were off by a median factor of about 6,000, and by up to 10¹⁰ or more, nearly all too low, as were all 7 at attractive centres.", "barriers": "Missed. The cross-sections' own had a value for only 11, which missed by 0.02 eV on average, or as much as their size. Of the 16 classical barriers on the curves, 8 were under 0.1 eV, and the rest were 0.12 to 2.3 eV. So a high barrier or a small cross-section here doesn't show that the real capture is slow."}, "known_error": "A random sample, of 69 levels of 25 defects, was repeated in HSE06 in a cell about twice as large, at one k-point. In gaps over 2 eV the levels moved by 0.3% of the gap on average, the relaxation energies by 1.5% of their mean and the barriers by 5% of theirs. In narrower gaps those were 1.3%, 7% and 27%, the last mostly in a few cases. Cross-sections typically moved under twofold, but at worst by over 10⁵ (in Ge). By the later, fuller set of those repeats, about one in nine distances between the minima, and one in seven Huang–Rhys factors, moved by 10% or more. Searching 26 crossings in all coordinates changed their barriers by about 20% of their mean, and lowered 5 by over 0.1 eV. In a small cell, VASP's HSE06 repeated 172 sums of the two relaxation energies to 0.3% of their mean in the wider gaps, and to 0.5% in the narrower. In one more it ended in another electronic state, and was 55% higher. A barrier that rests on an extended curve is rough. Searching 61 defects again, with three times the random moves, found a lower state at 7 of their 183 stable charges (4%).", "definitions": "Q is the mass-weighted distance along the straight line from the higher charge's minimum (x = 0) to the lower's (x = 1). A charge's relaxation energy is its energy at the other's structure above its own minimum. Its phonon energy is from the cell's curvature along Q about that minimum, and its Huang–Rhys factor counts the phonons in its relaxation. A barrier on the curves is the least classical energy at which the two states meet, with the carrier at its band's edge. Tunnelling or a crossing off the line can make a real activation energy far lower, and a repulsive centre's field adds to it. Marcus's is (released − λ)²/4λ, for the mean relaxation energy λ, where the two are within twofold. A capture is inverted if it releases more than the final charge's relaxation energy. Light's energies are vertical ones, between the level and that band's edge. They're given where they lie in the gap and both charges keep the carrier on the defect, and don't show that it glows. A width is at half height, for a Gaussian. It takes one vibration along the line for all those in the cell, and so is narrower than they would give wherever soft and stiff ones both take part. A cross-section is for direct capture by many phonons alone, into one final structure, and is the coefficient over √(3kT/m), with the density-of-states mass. It leaves out capture through excited or hydrogen-like states, other vibrations, Auger capture and light, so a real one can be far larger. The carrier is taken to be in its band, though many oxides trap holes by themselves. A host's atom between the sites, with an empty site beside it, has sometimes just swung aside by about 1 Å, with its bonds whole. A small v is a vacancy.", "notes_with_values_in_HSE06_unless_they_name_another_method": ["In this host HSE06 traps a hole with no defect, about 0.35 eV from its band's edge. So a defect binds one only by as much as its level is deeper than that.", "Some of these results are doubtful; see the notes after them."], "band_gap_eV": {"HSE06": 5.62, "DD-r²SCAN": 6.33, "HISS": 6.49, "r²SCAN": 4.47}, "level_above_valence_band_eV": {"HSE06": 1.02, "DD-r²SCAN": 1.4, "HISS": 1.49, "r²SCAN": 0.38}, "distance_between_the_minima_u½Å": {"HSE06": 3.23, "DD-r²SCAN": 3.23, "HISS": 3.25, "r²SCAN": 2.98}, "longest_move_of_an_atom_Å": {"HSE06": 0.28, "DD-r²SCAN": 0.29, "HISS": 0.29, "r²SCAN": 0.26}, "part_of_each_relaxation_energy_from_ions_beyond_the_cell_eV": 0.29, "states": [{"charge": -1, "net_spin_μB": 1, "structure_in_HSE06": "One Sr lies on a 7-fold site of Hf, with 8 O at 2.32 to 3.06 Å.", "relaxation_is_a_rough_one_from_an_extended_curve_in": "HSE06, DD-r²SCAN and r²SCAN", "relaxation_energy_eV": {"HSE06": 1.24, "DD-r²SCAN": 1.34, "HISS": 1.45, "r²SCAN": 0.93}, "phonon_energy_meV": {"HSE06": 31, "DD-r²SCAN": 32, "HISS": 33, "r²SCAN": 27}, "Huang_Rhys_factor": {"HSE06": 34.0, "DD-r²SCAN": 37.0, "HISS": 39.0, "r²SCAN": 27.0}}, {"charge": -2, "net_spin_μB": 0, "structure_in_HSE06": "One Sr lies on a 7-fold site of Hf, with 8 O at 2.26 to 3.08 Å.", "relaxation_energy_eV": {"HSE06": 1.66, "DD-r²SCAN": 1.69, "HISS": 1.77, "r²SCAN": 1.39}, "phonon_energy_meV": {"HSE06": 32, "DD-r²SCAN": 33, "HISS": 34, "r²SCAN": 32}, "Huang_Rhys_factor": {"HSE06": 46.0, "DD-r²SCAN": 46.0, "HISS": 48.0, "r²SCAN": 38.0}}], "electron_capture": {"reaction": "Sr_Hf(-1) + e⁻ → Sr_Hf(-2)", "centre": "repulsive", "energy_released_eV": {"HSE06": 4.59, "DD-r²SCAN": 4.93, "HISS": 5.0, "r²SCAN": 4.09}, "Marcus's_barrier_eV": {"HSE06": 1.7, "DD-r²SCAN": 1.92, "HISS": 1.78, "r²SCAN": 1.85}, "emitted_light_eV": {"HSE06": 2.93, "DD-r²SCAN": 3.24, "HISS": 3.23, "r²SCAN": 2.7}, "its_width_at_0_K_eV": {"HSE06": 0.64, "DD-r²SCAN": 0.65, "HISS": 0.66, "r²SCAN": 0.61}, "absorbed_light_that_frees_the_carrier_eV": {"HISS": 6.45}, "direct_multiphonon_cross_section_at_300_K_cm²": {"HSE06": "under 1e-24", "DD-r²SCAN": "under 1e-24", "HISS": "under 1e-24", "r²SCAN": "under 1e-24"}, "in_HSE06": {"coupling_eV_per_u½Å": 0.023, "coupling_taken_at": "Sr_Hf(-1)", "Sommerfeld_factor_at_300_K": 0.015}}, "hole_capture": {"reaction": "Sr_Hf(-2) + h⁺ → Sr_Hf(-1)", "centre": "attractive", "energy_released_eV": {"HSE06": 1.02, "DD-r²SCAN": 1.4, "HISS": 1.49, "r²SCAN": 0.38}, "barrier_rests_on_an_extended_curve_in": "HSE06, DD-r²SCAN and r²SCAN", "barrier_on_the_curves_eV": {"HSE06": 0.01, "DD-r²SCAN": 0.0, "HISS": 0.0, "r²SCAN": 0.09}, "Marcus's_barrier_eV": {"HSE06": 0.03, "DD-r²SCAN": 0.0, "HISS": 0.0, "r²SCAN": 0.13}, "absorbed_light_that_frees_the_carrier_eV": {"HSE06": 2.68, "DD-r²SCAN": 3.09, "HISS": 3.27, "r²SCAN": 1.76}, "doubts_on_the_cross_section": "A value over 1.7e-14 cm² passes what s-wave scattering allows at 300 K, so it only shows that the capture is very fast.", "direct_multiphonon_cross_section_at_300_K_cm²": {"HSE06": 1e-13, "DD-r²SCAN": 1.6e-13, "HISS": 1.7e-13, "r²SCAN": 5.2e-15}, "its_range_among_the_hybrids_in_decades": 0.2, "in_HSE06": {"coupling_eV_per_u½Å": 0.016, "coupling_taken_at": "Sr_Hf(-1)", "Sommerfeld_factor_at_300_K": 18.0, "coefficient_at_300_K_cm³_per_s": 7.8e-07, "cross_section_cm²": {"150 K": 2.3e-13, "450 K": 6.5e-14}, "its_activation_energy_near_300_K_eV": -0.03}}, "agreement_between_methods": {"the_level_lies": {"in the gap's lower half": "HSE06, DD-r²SCAN, HISS and r²SCAN"}, "the_lower_barrier_on_the_curves_is": {"the hole's": "HSE06, DD-r²SCAN, HISS and r²SCAN"}, "the_electron's_capture_is": {"inverted": "HSE06, DD-r²SCAN, HISS and r²SCAN"}, "the_hole's_capture_is": {"not inverted": "HSE06 and r²SCAN", "inverted": "DD-r²SCAN and HISS"}, "range_of_λ_among_the_hybrids_as_percent_of_its_mean": 10}, "atoms_in_HSE06": {"orbital_that_takes_the_carrier": "By Löwdin's projections at x = 0.5 and one k-point, which can make like atoms differ, it has 50% on O2 (mostly p) and 28% on O8 (mostly p), and 9% on the half of the atoms that is furthest from the defect.", "bonds_and_near_distances_that_change_most_Å_from_-1_to_-2": ["O2–O8 2.08 → 2.43", "O10–Zr1 2.176 → 2.306", "Zr1–O2 2.101 → 1.977", "O8–Zr2 2.185 → 2.065", "Hf1–O11 2.054 → 2.139", "O2–Sr1 2.335 → 2.261", "O2–Hf1 2.086 → 2.013"], "columns": "atom | place at x = 0, in Å from the defect's middle | move to x = 1, in Å | moments at x = 0 and 1, in μB | Bader charges likewise", "nearest_atoms": ["Sr1 | 0.00 0.00 0.00 | 0.02 -0.05 0.01 | 0.04 0.00 | 1.60 1.59", "O1 | -1.44 -1.22 1.35 | 0.00 -0.02 0.01 | 0.00 0.00 | -1.37 -1.37", "O2 | -0.84 2.03 -0.79 | -0.08 -0.24 -0.11 | 0.56 0.00 | -1.00 -1.35", "O3 | 1.95 1.02 -0.90 | 0.01 -0.01 0.01 | 0.00 0.00 | -1.36 -1.36", "O5 | -1.62 -1.22 -1.37 | -0.01 -0.03 0.01 | 0.00 0.00 | -1.38 -1.37", "O6 | 1.28 -1.60 -1.37 | 0.01 -0.02 -0.01 | 0.00 0.00 | -1.39 -1.39", "Hf1 | -2.66 2.62 0.05 | 0.12 0.02 -0.10 | 0.00 0.00 | 2.77 2.77", "Zr1 | -0.18 2.63 -2.69 | -0.08 -0.03 0.11 | 0.00 0.00 | 2.72 2.72", "O8 | -1.50 3.95 -1.26 | -0.02 0.16 -0.04 | 0.33 0.00 | -1.18 -1.38", "O9 | 4.54 1.61 -0.73 | 0.00 0.00 0.01 | 0.00 0.00 | -1.38 -1.38", "O10 | 1.37 3.59 -3.88 | 0.00 0.01 0.01 | 0.00 0.00 | -1.39 -1.40", "O11 | -3.96 3.62 1.29 | 0.03 -0.02 -0.03 | 0.00 0.00 | -1.39 -1.39", "Zr2 | -2.91 4.97 -2.57 | 0.02 0.00 0.00 | 0.02 0.00 | 2.73 2.73"]}, "curves_in_HSE06": {"columns": "x | Q in u½Å | the cell's energy in eV above its own minimum, of Sr_Hf(-1) | of Sr_Hf(-2). Brackets mark a point that the curve leaves out, as one charge's electrons are changing their state there or before it, and a dash one that wasn't obtained.", "points": ["-1.36 | -4.40 | 2.601 | (7.705)", "-0.68 | -2.20 | 0.614 | 4.006", "-0.35 | -1.14 | 0.159 | 2.563", "0.00 | 0.00 | 0.000 | 1.374", "0.25 | 0.81 | 0.072 | 0.762", "0.50 | 1.62 | 0.271 | 0.334", "0.75 | 2.43 | 0.560 | 0.082", "1.00 | 3.23 | (0.817) | 0.000", "1.32 | 4.28 | (0.973) | 0.136", "1.68 | 5.45 | – | 0.595", "2.05 | 6.64 | – | 1.396", "2.44 | 7.91 | – | 2.597"]}, "host_crystal": {"primitive_cell_Å": ["0.0000 5.0511 0.0000", "-0.0077 0.0000 5.0781", "5.2654 0.0000 -0.0080"], "supercell_matrix": [[-2, 1, -1], [1, -2, -1], [-1, -2, 1]], "nearest_image_Å": 12.5, "means_over_directions_in_r²SCAN": {"optical_permittivity": 4.88, "static_permittivity": 23.6, "mean_longitudinal_optical_phonon_meV": 83}, "masses_of_one_band_and_valley_in_HSE06": {"electron": {"density_of_states": 1.8, "harmonic_mean": 1.8}, "hole": {"density_of_states": 2.5, "harmonic_mean": 1.7}}}, "notes_on_the_results": {"notes_with_values_in_HSE06_unless_they_name_another_method": ["Sr_Hf(-1) is never the lowest charge (a negative U), by at least 0.18 eV: 0 and -2 are equal at 1.20 eV from the valence band's edge."]}, "run_times": ["HSE06 relaxation and search for lower electronic states in our DFT code, 3 runs (144 atoms): 26 to 32 s each on one H100.", "HSE06 in our DFT code: both charges' relaxations, the points of both curves, and the searches for lower electronic states (144 atoms): 211 s on one H100.", "HSE06 relaxation of the perfect supercell, and band edges in the primitive cell, in our DFT code (144 atoms): 24 s on one H200.", "HSE06 electron–phonon couplings with the band edges in our DFT code (144 atoms): 143 s on one H100.", "DD-r²SCAN in our DFT code: both charges' relaxations, the points of both curves, and the searches for lower electronic states (144 atoms): 319 s on one H100.", "DD-r²SCAN relaxation of the perfect supercell, and band edges in the primitive cell, in our DFT code (144 atoms): 24 s on one H200.", "HISS in our DFT code: both charges' relaxations, the points of both curves, and the searches for lower electronic states (144 atoms): 268 s on one H100.", "HISS relaxation of the perfect supercell, and band edges in the primitive cell, in our DFT code (144 atoms): 34 s on one H200.", "r²SCAN in our DFT code: both charges' relaxations, the points of both curves, and the searches for lower electronic states (144 atoms): 984 s on 32 vCPUs (AMD EPYC 9755).", "r²SCAN relaxation of the perfect supercell, and band edges in the primitive cell, in our DFT code (144 atoms): 17 s on 32 vCPUs (AMD EPYC)."]}